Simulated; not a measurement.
{"formula": "GaV2O6", "space_group": "Cm", "property": "effective masses", "method": {"name": "r²SCAN+U without spin–orbit coupling or phonons, as the bare bands' conductivity masses, averaged over each edge's carriers at 300 K", "program": "The DFT code and BoltzTraP2 26.3.1"}, "notes": ["A carrier's mass is the harmonic mean over directions.", "The distance to the next band is the least at one k-point, among the states within 0.1 eV of the edge.", "A density-of-states mass is that of one band with both spins which would hold as many carriers.", "The moments are held in their order, which a real crystal may have lost at 300 K. Another order, even of nearly the same energy, can halve or double a heavy mass.", "Values are capped at 50 mₑ. A heavier mass is only rough, and the interpolation's noise can make it far too light.", "These masses can depend strongly on the U, and with the same U two codes differed by a quarter in one of our tests. Real carriers in such a crystal may hop as small polarons, which are left out.", "Coordinates of k are in the reciprocal axes of the conventional cell.", "The remaining notes are on the crystal's structure and ground state.", "r²SCAN+U can choose the wrong magnetic order, or give one to a crystal that really has none.", "A U can give moments to a compound with one d electron that really has none, as it does the metal SrVO₃, and VO₂, whose ions really pair."], "caution": "Some of these results are doubtful; see the notes after them.", "structure": {"cell": {"a": 9.727, "b": 3.32, "c": 6.966, "beta": 95.04}, "sites": [["Ga", "2a", 0, 0, 0], ["V", "2a", 0.2427, 0, 0.6736], ["V", "2a", 0.727, 0, 0.2939], ["O", "2a", 0.091, 0, 0.765], ["O", "2a", 0.1724, 0, 0.3825], ["O", "2a", 0.3676, 0, 0.8584], ["O", "2a", 0.5891, 0, 0.0893], ["O", "2a", 0.7854, 0, 0.5844], ["O", "2a", 0.8738, 0, 0.189]], "relaxed_in": "r²SCAN+U (U = 1 eV on V)", "starting_structure": "a calculated one from the Alexandria database"}, "values": {"electron_mass_mₑ": 3.0, "electron_masses_by_direction_mₑ": {"along b": 1.2, "at 2° from c": 6.2, "at 2° from the normal to the bc plane": "over 50"}, "electron_density_of_states_mass_mₑ": 4.3, "effective_density_of_conduction_states_at_300_K_per_cm3": 2.3e+20, "conduction_bottom_at": "near k = (0, 0.51, 0)", "distance_to_the_next_conduction_band_of_its_spin_eV": 0.54, "distance_to_the_conduction_bottom_of_the_other_spin_eV": 0.1, "hole_mass_mₑ": 8.4, "hole_masses_by_direction_mₑ": {"along b": 5.2, "along c": 6.3, "normal to the bc plane": "over 50"}, "hole_density_of_states_mass_mₑ": 8.8, "effective_density_of_valence_states_at_300_K_per_cm3": 6.6e+20, "valence_top_at": "zone-boundary point k = (0.5, 0.5, −0.5)", "distance_to_the_next_valence_band_of_its_spin_eV": 2.17, "distance_to_the_valence_top_of_the_other_spin_eV": 1.99}, "ground_state": {"method": "r²SCAN+U", "program": "dft", "energy_above_hull_meV_per_atom": 77, "magnetic_order": "ferromagnetic", "kind_of_order_is_decided_in_this_method": false}, "notes_on_the_results": {"notes": ["Electrons, whose edge lies at a point near k = (0, 0.51, 0): 1.19 mₑ along b, 6.15 at 2° from c and 86 at 2° from the normal to the bc plane, with a harmonic mean of 2.96. Their density-of-states mass, that of one band with both spins which would hold as many carriers as all their valleys do, is 4.35 mₑ. At the edge's own wavevector, the next band of its spin lies 0.70 eV higher. Among the states within 0.1 eV of the edge, that vertical distance falls to about 0.54 eV. The other spin's edge lies about 0.10 eV higher.", "Holes, whose edge lies at the zone-boundary point k = (0.5, 0.5, −0.5): 5.21 mₑ along b, 6.35 along c and 110 normal to the bc plane, with a harmonic mean of 8.36. Their density-of-states mass, that of one band with both spins which would hold as many carriers as all their valleys do, is 8.82 mₑ. At the edge's own wavevector, the next band of its spin lies 2.29 eV lower. Among the states within 0.1 eV of the edge, that vertical distance falls to about 2.17 eV. The other spin's edge lies about 1.99 eV lower.", "HSE06 puts the conduction bottom at zone-boundary point k = (0.5, 0.5, 0), so the electrons' masses may differ from these.", "HSE06 puts the valence top near k = (0, 0.52, 0.5), so the holes' masses may differ from these.", "The gap of these bands, 0.60 eV, is well under HSE06's, 1.87, but HSE06 can overstate the gaps of such compounds, so either may be the nearer.", "The real crystal may be a metal, without these band edges.", "The remaining notes are on the crystal's structure and ground state.", "The magnetic order is undecided, since the lowest states are too close to rank with confidence.", "The gap depends on the order: in r²SCAN+U and on the same k-points, another state, with opposed spins and no net moment, has a gap that is 0.08 eV wider."], "on_the_method": {"known_error": "We have no test on magnets or on bands as narrow as its holes', whose masses depend strongly on the functional and the U, and whose real carriers often hop as small polarons."}}, "run_times": {"this_property": ["r²SCAN+U single point with band energies, 6 runs (9 atoms, 384 k-points, spin-polarised): from 29 s (bands at 138 k-points) to 64 s (bands at 267 k-points) on 16 vCPUs, summing to 4.2 min.", "BoltzTraP2, band interpolation and Boltzmann transport (9 atoms, 3 bands, 660 irreducible k-points): 15 s on 4 vCPUs (AMD EPYC).", "Together these used 68 vCPU-minutes."]}}